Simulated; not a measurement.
{"property": "hyperfine couplings of a paramagnetic defect, as ESR and ENDOR would see them", "host": "wurtzite GaN", "formula": "GaN", "defect": "Pd on a site of Ga", "symbol": "Pd_Ga", "charge": 1, "spin_S": "1", "method": "Every coupling is calculated by DFT, and not measured, in the plane-wave PAW program VASP 6.6.1 (a patched build), with the tensors as in Szász, Hornos, Marsman and Gali (Phys. Rev. B 88, 075202). Each is under its method's name: the screened hybrid HSE06; DD-PBE0, an unscreened hybrid with a share of 1/ε∞ = 0.184 of exact exchange (with ε∞ from r²SCAN in our DFT code); the meta-GGA r²SCAN; or the GGA PBEsol. With less exact exchange a trapped carrier tends to spread further. The cell has 156 sites, on r²SCAN's lattice from our DFT code, with the Γ point alone, a cutoff of 405 eV and the PAW files Ga_d_GW, N and Pd_sv_GW. The starting structure and the spin came from an earlier search over sites, shapes and spins, in r²SCAN and HSE06 in our DFT code. HSE06 relaxed it at that spin, aiming at forces under 0.05 eV/Å. Each method was then made self-consistent at that one structure and spin, from HSE06's orbitals. To show the one k-point's error, which is probably smaller in the hybrids, PBEsol was also run on a 2×2×2 Monkhorst–Pack mesh. The contact term includes VASP's perturbative term for the core's polarisation at N and Pd, which VASP finds with a GGA's potential in every method. It leaves out the frozen core's polarisation at Ga. No quadrupole coupling is given for Pd, as the field gradient there depends too much on the PAW file or on spin–orbit coupling. No zero-field splitting is given, since this method can't give one for spins on heavier atoms or on separate anions. The calculation is scalar-relativistic, with no spin–orbit coupling, and so has no g shift and no orbital term. It has no vibrations either. Nuclear spins, moments and abundances are from EasySpin's table, after Stone (IAEA INDC(NDS)-0658 and 0650).", "lab_check": "For transition-metal guests' own nuclei, the method missed its check against 28 measured couplings: HSE06's median error in a coupling's size was 39%, with 8 within 30%. DD-PBE0's was 39%, r²SCAN's 51% and PBEsol's 48%. Even the 16 d³ and d⁵ ions of V to Fe, which have little orbital moment, were all too small in size in HSE06, by 30 to 57%. The 5 d⁷ and d⁸ ions of Co, Ni and Cu, whose orbital term is left out, were all too large, by 15 to 216%. For nuclei other than transition-metal guests' own, the method passed its check against 73 measured couplings of 45 centres: HSE06's median error in a coupling's size was 7%, with 65 within 30%. DD-PBE0's was 7%, r²SCAN's 10% and PBEsol's 19%. HSE06's median error in 16 measured quadrupole couplings' sizes was 8%, and 58 of 71 centres had the point group of their source's model. Signs weren't checked, and many of the measured values were read from abstracts or from others' tables. Another 8 measured centres have no finished calculation.", "known_error": "In tests in HSE06 on a few centres, the largest coupling of the atom with the most spin changed by up to 7% in a cell twice as large (5 centres, in SiC, AlN, Si₃N₄ and HfO₂), by up to 3% with a higher cutoff and finer grids (9 centres), and by under 1% when relaxed further (10). In the first two of those tests, weaker couplings changed by up to 11% and 6%. All of those were at the Γ point. For five more centres in smaller cells of InGaZnO₄, In₂O₃ and ZnO, three of them at a mean-value point, the higher cutoff and finer grids changed none by over 4%. In narrower gaps the spin reaches further, and the errors are larger: for Se⁺ in Si, in PBEsol, 512 sites on a mesh changed the nearest Si's coupling by about 20%, and a weaker one by over a factor of two. Each PAW file was tested on a few small radicals or free ions, against all-electron X2C in PySCF in the same functional, with the coupling's operator by our own code. Each isotope below has VASP's error in a for the worst test with s-like spin, and for the worst with pure p or d spin, whose a comes from polarisation alone, where there was such a test. Those errors are percentages of the all-electron HSE06 value, and a positive one lies on the side away from zero. With p or d spin, much of r²SCAN's and PBEsol's difference from HSE06 in a is this error in the core's treatment, so b and the atoms' spins compare the functionals more fairly. The field gradients weren't tested in that way. Quadrupole couplings of B, Zn, Ga, Ge and In may be somewhat off. Searching 47 defects again, with three times the random moves, found a state that was over 0.1 eV lower at 5 of their 154 stable charges (3%), all in oxides.", "definitions": "Couplings are for H = S·A·I, with the state's whole spin S, and include the sign of the isotope's magnetic moment. The isotropic part a is the contact term. The axial part b is half of the dipolar principal value of largest size, so an axial tensor has a + 2b along its axis and a − b across it. At g = 2, 28.0 MHz splits a line by 1 mT. Vzz is the electric field gradient's principal value of largest size, and η is |Vxx − Vyy|/|Vzz|. In the methods other than HSE06, b and Vzz are from the principal values whose axes lie nearest to HSE06's. An atom's spin is the net spin, in electrons, of all the space that is nearer to it than to any other atom, so a vacancy's is shared among its neighbours. The parts by angular momentum are those within its PAW sphere, which misses much of a diffuse orbital and can take in some of a neighbour's. Places are in Å from the defect's middle. They and the axes are in the Cartesian frame of the primitive cell below. A small v is a vacancy.", "notes": ["Spin lies in the d shell of Pd. Except in high-spin d⁵ and octahedral d³, the missing orbital term can change its couplings by up to a factor of three, or even their sign."], "structure_in_HSE06": {"in_words": "One Pd lies on a 4-fold site of Ga, with 4 N at 1.97 to 2.06 Å.", "atoms_as_element_x_y_z_spin": ["Pd 0.00 0.00 0.00 0.80", "N 0.00 0.00 1.97 0.00", "N -1.70 -0.98 -0.60 0.34", "N 0.01 1.97 -0.60 0.34", "N 1.71 -0.98 -0.60 0.34"]}, "spin_on_all_atoms_by_element": {"HSE06": {"Ga": 0.04, "N": 1.16, "Pd": 0.8}, "DD-PBE0": {"Ga": 0.05, "N": 1.16, "Pd": 0.8}, "r²SCAN": {"Ga": 0.04, "N": 1.14, "Pd": 0.81}, "PBEsol": {"Ga": 0.08, "N": 1.15, "Pd": 0.76}, "PBEsol on the mesh": {"Ga": 0.09, "N": 1.15, "Pd": 0.76}}, "isotopes": {"¹⁰⁵Pd": {"I": "5/2", "γ/2π_MHz/T": -1.959, "Q_barn": 0.66, "natural_abundance_percent": 22.33, "tests_on_radicals": {"with pure d spin": {"all_electron_a_in_HSE06_MHz": 134, "VASP's_error_percent": {"HSE06": 2, "r²SCAN": 11, "PBEsol": 0}}}}, "¹⁴N": {"I": "1", "γ/2π_MHz/T": 3.078, "Q_barn": 0.02044, "natural_abundance_percent": 99.632, "tests_on_radicals": {"with s-like spin": {"all_electron_a_in_HSE06_MHz": 127, "VASP's_error_percent": {"HSE06": 2, "r²SCAN": 13, "PBEsol": 5}}, "with pure p spin": {"all_electron_a_in_HSE06_MHz": 26.2, "VASP's_error_percent": {"HSE06": 6, "r²SCAN": 67, "PBEsol": 22}}, "VASP's_error_in_b_in_HSE06_percent": 3}}, "⁶⁹Ga": {"I": "3/2", "γ/2π_MHz/T": 10.248, "Q_barn": 0.171, "natural_abundance_percent": 60.108, "tests_on_radicals": {"with s-like spin": {"all_electron_a_in_HSE06_MHz": 1783, "VASP's_error_percent": {"HSE06": -1, "r²SCAN": -3, "PBEsol": 0}}, "with pure p spin": {"all_electron_a_in_HSE06_MHz": -310, "VASP's_error_percent": {"HSE06": 22, "r²SCAN": 31, "PBEsol": 5}}, "VASP's_error_in_b_in_HSE06_percent": -2}}}, "about_the_shells": "No symmetry was imposed on the runs. The approximate point group has those of the crystal's operations that keep the nearby atoms within 0.07 Å (0.2 Å in a flexible network, if its bonds match), and the main spins and their couplings within 15%, in HSE06 or on a mesh if one was run. Spins and tensors are averaged over it, since the supercell and its k-point often have less symmetry than the defect. Where they split like nuclei by more than that, the group found is too low. A shell is the nuclei of one element that lie about as far from the defect's middle and whose principal values match within about 5% of the largest, by symmetry or by chance. Its values are their mean, and its place, neighbours and axis are those of one of them. Only the defect's own atoms, those with the most spin and the most strongly coupled are given, and none that lies nearly as close to the defect's image in the next cell. The values are for one frozen structure, whose spin can be gathered on fewer atoms than ESR finds. A real centre that hops or tunnels between like distortions shows their average, and one on another of the host's sites may differ.", "approximate_point_group": "C3v", "shells": [{"nucleus": "¹⁰⁵Pd", "count": 1, "role": "the defect's own and the one with the most spin in HSE06", "place_Å": "0.00 0.00 0.00", "neighbours": "4 N at 1.97 to 2.06 Å", "spin_on_each_atom": {"HSE06": 0.802, "DD-PBE0": 0.797, "r²SCAN": 0.815, "PBEsol": 0.763, "PBEsol on the mesh": 0.762}, "spin_in_its_sphere_in_HSE06": {"s": -0.006, "p": 0.043, "d": 0.691, "f": 0.001}, "isotropic_a_MHz": {"HSE06": 75.7, "DD-PBE0": 67.6, "r²SCAN": 66.0, "PBEsol": 35.3, "PBEsol on the mesh": 35.4}, "core's_part_of_a_in_HSE06_MHz": 14.2, "axial_b_MHz": {"HSE06": 21.0, "DD-PBE0": 20.2, "r²SCAN": 18.1, "PBEsol": 17.6, "PBEsol on the mesh": 17.9}, "principal_values_in_HSE06_MHz": [118, 54.8, 54.8], "axis_of_b_in_HSE06": "0.00 0.00 1.00"}, {"nucleus": "¹⁴N", "count": 3, "place_Å": "1.71 -0.98 -0.60", "from_the_nearest_atom_with_the_most_spin_Å": 2.06, "neighbours": "3 Ga at 1.94 to 1.98 Å and 1 Pd at 2.06 Å", "spin_on_each_atom": {"HSE06": 0.337, "DD-PBE0": 0.327, "r²SCAN": 0.314, "PBEsol": 0.291, "PBEsol on the mesh": 0.293}, "spin_in_its_sphere_in_HSE06": {"s": 0.014, "p": 0.228}, "isotropic_a_MHz": {"HSE06": 14.2, "DD-PBE0": 13.2, "r²SCAN": 17.8, "PBEsol": 10.7, "PBEsol on the mesh": 10.9}, "core's_part_of_a_in_HSE06_MHz": -8.6, "axial_b_MHz": {"HSE06": 7.17, "DD-PBE0": 6.89, "r²SCAN": 6.55, "PBEsol": 5.61, "PBEsol on the mesh": 5.7}, "principal_values_in_HSE06_MHz": [28.5, 8.62, 5.37], "axis_of_b_in_HSE06": "0.85 -0.49 -0.22", "quadrupole_coupling_eQVzz/h_MHz": {"HSE06": 1.95, "DD-PBE0": 1.83, "r²SCAN": 1.6, "PBEsol": 1.37, "PBEsol on the mesh": 1.44}, "η_in_HSE06": 0.16}, {"nucleus": "⁶⁹Ga", "count": 3, "place_Å": "1.62 -0.93 -2.58", "from_the_nearest_atom_with_the_most_spin_Å": 3.18, "neighbours": "4 N at 1.93 to 1.98 Å", "spin_on_each_atom": {"HSE06": -0.001, "DD-PBE0": -0.001, "r²SCAN": -0.002, "PBEsol": 0.001, "PBEsol on the mesh": 0.001}, "spin_in_its_sphere_in_HSE06": {"s": -0.002, "p": -0.004, "d": 0.003}, "isotropic_a_MHz": {"HSE06": -18.5, "DD-PBE0": -17.2, "r²SCAN": -18.8, "PBEsol": -14.6, "PBEsol on the mesh": -14.6}, "axial_b_MHz": {"HSE06": 0.48, "DD-PBE0": 0.47, "r²SCAN": 0.58, "PBEsol": 0.49, "PBEsol on the mesh": 0.49}, "principal_values_in_HSE06_MHz": [-19.2, -18.8, -17.5], "axis_of_b_in_HSE06": "0.85 -0.49 0.17", "quadrupole_coupling_eQVzz/h_MHz": {"HSE06": 14.1, "DD-PBE0": 14.0, "r²SCAN": 13.4, "PBEsol": 13.2, "PBEsol on the mesh": 13.3}, "η_in_HSE06": 0.38}, {"nucleus": "⁶⁹Ga", "count": 6, "place_Å": "3.24 0.02 0.05", "from_the_nearest_atom_with_the_most_spin_Å": 3.24, "neighbours": "4 N at 1.93 to 1.94 Å", "spin_on_each_atom": {"HSE06": 0.005, "DD-PBE0": 0.006, "r²SCAN": 0.005, "PBEsol": 0.009, "PBEsol on the mesh": 0.009}, "spin_in_its_sphere_in_HSE06": {"s": -0.002, "p": -0.001, "d": 0.007}, "isotropic_a_MHz": {"HSE06": -15.2, "DD-PBE0": -13.0, "r²SCAN": -14.8, "PBEsol": -5.32, "PBEsol on the mesh": -3.39}, "axial_b_MHz": {"HSE06": 1.26, "DD-PBE0": 1.37, "r²SCAN": 1.28, "PBEsol": 1.63, "PBEsol on the mesh": 1.61}, "principal_values_in_HSE06_MHz": [-17.4, -15.5, -12.7], "axis_of_b_in_HSE06": "0.68 0.61 0.41", "quadrupole_coupling_eQVzz/h_MHz": {"HSE06": 7.84, "DD-PBE0": 7.73, "r²SCAN": 7.16, "PBEsol": 7.06, "PBEsol on the mesh": 7.14}, "η_in_HSE06": 0.6}, {"nucleus": "⁶⁹Ga", "count": 3, "place_Å": "1.64 -0.94 2.62", "from_the_nearest_atom_with_the_most_spin_Å": 3.23, "neighbours": "4 N at 1.93 to 2.00 Å", "spin_on_each_atom": {"HSE06": 0.004, "DD-PBE0": 0.004, "r²SCAN": 0.005, "PBEsol": 0.005, "PBEsol on the mesh": 0.006}, "spin_in_its_sphere_in_HSE06": {"s": 0.001, "p": 0.004}, "isotropic_a_MHz": {"HSE06": 7.23, "DD-PBE0": 7.19, "r²SCAN": 8.44, "PBEsol": 8.16, "PBEsol on the mesh": 9.16}, "axial_b_MHz": {"HSE06": 1.17, "DD-PBE0": 1.29, "r²SCAN": 1.41, "PBEsol": 1.68, "PBEsol on the mesh": 1.69}, "principal_values_in_HSE06_MHz": [9.57, 6.3, 5.82], "axis_of_b_in_HSE06": "0.83 -0.48 0.29", "quadrupole_coupling_eQVzz/h_MHz": {"HSE06": 17.5, "DD-PBE0": 17.2, "r²SCAN": 16.2, "PBEsol": 15.6, "PBEsol on the mesh": 16.0}, "η_in_HSE06": 0.38}, {"nucleus": "¹⁴N", "count": 1, "place_Å": "0.00 0.00 1.97", "from_the_nearest_atom_with_the_most_spin_Å": 1.97, "neighbours": "1 Pd at 1.97 Å and 3 Ga at 2.00 Å", "spin_on_each_atom": {"HSE06": 0.003, "DD-PBE0": 0.016, "r²SCAN": 0.033, "PBEsol": 0.059, "PBEsol on the mesh": 0.054}, "spin_in_its_sphere_in_HSE06": {"s": 0.001, "p": -0.002}, "isotropic_a_MHz": {"HSE06": 1.23, "DD-PBE0": 1.18, "r²SCAN": 2.63, "PBEsol": 1.32, "PBEsol on the mesh": 1.21}, "core's_part_of_a_in_HSE06_MHz": -0.06, "axial_b_MHz": {"HSE06": -1.97, "DD-PBE0": -1.72, "r²SCAN": -1.46, "PBEsol": -1.0, "PBEsol on the mesh": -1.03}, "principal_values_in_HSE06_MHz": [3.2, 3.2, -2.7], "axis_of_b_in_HSE06": "0.00 0.00 1.00", "quadrupole_coupling_eQVzz/h_MHz": {"HSE06": 4.37, "DD-PBE0": 4.19, "r²SCAN": 3.83, "PBEsol": 3.39, "PBEsol on the mesh": 3.51}, "η_in_HSE06": 0.0}, {"nucleus": "⁶⁹Ga", "count": 1, "place_Å": "0.00 0.00 -5.14", "from_the_nearest_atom_with_the_most_spin_Å": 5.14, "neighbours": "4 N at 1.94 to 1.99 Å", "spin_on_each_atom": {"HSE06": 0.0, "DD-PBE0": 0.0, "r²SCAN": -0.001, "PBEsol": 0.0, "PBEsol on the mesh": 0.0}, "isotropic_a_MHz": {"HSE06": -2.69, "DD-PBE0": -2.64, "r²SCAN": -3.18, "PBEsol": -2.79, "PBEsol on the mesh": -2.11}, "axial_b_MHz": {"HSE06": 0.08, "DD-PBE0": 0.08, "r²SCAN": 0.07, "PBEsol": 0.03, "PBEsol on the mesh": 0.03}, "principal_values_in_HSE06_MHz": [-2.78, -2.78, -2.53], "axis_of_b_in_HSE06": "0.00 0.00 1.00", "quadrupole_coupling_eQVzz/h_MHz": {"HSE06": 10.2, "DD-PBE0": 10.0, "r²SCAN": 9.61, "PBEsol": 9.08, "PBEsol on the mesh": 9.35}, "η_in_HSE06": 0.0}, {"nucleus": "¹⁴N", "count": 6, "place_Å": "4.80 -0.92 -0.60", "from_the_nearest_atom_with_the_most_spin_Å": 4.92, "neighbours": "4 Ga at 1.93 to 1.95 Å", "spin_on_each_atom": {"HSE06": 0.021, "DD-PBE0": 0.022, "r²SCAN": 0.024, "PBEsol": 0.025, "PBEsol on the mesh": 0.025}, "spin_in_its_sphere_in_HSE06": {"s": 0.001, "p": 0.015}, "isotropic_a_MHz": {"HSE06": 1.55, "DD-PBE0": 1.54, "r²SCAN": 1.98, "PBEsol": 1.67, "PBEsol on the mesh": 1.96}, "core's_part_of_a_in_HSE06_MHz": -0.55, "axial_b_MHz": {"HSE06": 0.6, "DD-PBE0": 0.62, "r²SCAN": 0.67, "PBEsol": 0.69, "PBEsol on the mesh": 0.66}, "principal_values_in_HSE06_MHz": [2.75, 0.95, 0.94], "axis_of_b_in_HSE06": "0.98 -0.17 -0.11", "quadrupole_coupling_eQVzz/h_MHz": {"HSE06": 0.11, "DD-PBE0": 0.11, "r²SCAN": 0.11, "PBEsol": 0.11, "PBEsol on the mesh": 0.1}, "η_in_HSE06": 0.53}], "agreement_between_methods": {"about": "Each is against HSE06. The overlap is 1 − Σ|s − s′|/Σ(|s| + |s′|) over all atoms, and is 1 where their spins are the same. The counts and the mean are over the shells above that have a principal value of 5 MHz or more in HSE06, and the mean is of the changes' sizes, in the principal value whose axis lies nearest to that of HSE06's largest.", "DD-PBE0": {"overlap_of_the_atoms'_spins": 0.98, "shells_with_the_same_sign_of_a": "5 of 5", "same_strongest_shell": true, "mean_change_in_the_largest_principal_value_percent": 7}, "r²SCAN": {"overlap_of_the_atoms'_spins": 0.96, "shells_with_the_same_sign_of_a": "5 of 5", "same_strongest_shell": true, "mean_change_in_the_largest_principal_value_percent": 9}, "PBEsol": {"overlap_of_the_atoms'_spins": 0.91, "shells_with_the_same_sign_of_a": "5 of 5", "same_strongest_shell": true, "mean_change_in_the_largest_principal_value_percent": 31}}, "host_crystal": {"space_group": "P6_3mc", "primitive_cell_Å": ["3.1839 0.0000 0.0000", "-1.5920 2.7574 0.0000", "0.0000 0.0000 5.1846"], "supercell_matrix": [[3, -1, 1], [-2, -3, 2], [1, -2, -2]], "nearest_image_Å": 12.6}, "run_times": ["a rough start in PBEsol or PBEsol+U, an HSE06 relaxation, and the couplings in HSE06 and then in the three other methods, and in PBEsol on a mesh, in VASP (156 atoms): 7,246 s on 32 vCPUs (AMD EPYC)."]}